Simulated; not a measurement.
{"formula": "TiW", "space_group": "Amm2", "property": "surface energy and work function", "of": {"face": "(1 0 0)", "terminations": ["Ti3W, with TiW3 at 2.24 Å beneath it as cut", "TiW3, with Ti3W at 2.24 Å beneath it as cut"]}, "method": {"name": "r²SCAN on a slab", "program": "dft", "known_error": "In our r²SCAN tests, work functions were 0.2 eV too low on average and up to 0.7 (37 faces of 16 crystals), and five elements' mean surface energies within 21% of measurement; compounds' are untested."}, "notes": ["The surface stress is rough: in our test on one face of a metal, it went from 0.8 to 1.9 N/m with the mesh and the thickness.", "The slab's two sides differ, so its energy and stress are their means, and any pair of numbers is in the order of the terminations.", "The slab is bare and stoichiometric. A learned potential (PET-OMat) chose its cut and starting positions, from which r²SCAN relaxed it, with its middle held. A reconstruction may have been missed, and no other thickness was tried.", "The values leave out spin–orbit coupling."], "structure": {"cell": {"a": 4.477, "b": 6.385, "c": 8.997}, "sites": [["Ti", "2a", 0, 0, 0], ["Ti", "2b", 0.5, 0, 0.2334], ["Ti", "4d", 0, 0.2336, 0.7402], ["W", "2a", 0, 0, 0.4856], ["W", "2b", 0.5, 0, 0.7443], ["W", "4e", 0.5, 0.2465, 0.4894]], "relaxed_in": "r²SCAN", "starting_structure": "a calculated one from the Open Quantum Materials Database", "slab": {"atoms": 24, "thickness_A": 13.4, "surface_cell": {"a": 5.52, "b": 5.52, "gamma": 109.3}}}, "values": {"mean_surface_energy_J_per_m2": 2.64, "work_function_eV": [4.49, 4.79], "mean_tensile_surface_stress_averaged_over_directions_N_per_m": 2.5, "outer_atoms_move_out_from_slab_middle_A": [{"Ti": -0.06, "W": -0.19}, {"Ti": 0.06, "W": -0.11}]}, "ground_state": {"method": "r²SCAN", "program": "dft", "energy_above_hull_meV_per_atom": 45, "magnetic_order": "none"}, "notes_on_the_results": {"notes": ["The cut breaks 34.8 Ti–W (2.69 to 3.21 Å), 10.4 Ti–Ti (2.81 to 3.07 Å) and 10.4 W–W (2.74 to 3.23 Å) bonds per nm², for the two new faces together."]}, "run_times": {"this_property": ["The learned potential PET-OMat, first guess at the structure, which DFT may not use (8 atoms): 7 s on 4 vCPUs (Intel Xeon).", "The learned potential PET-OMat, screening and relaxations of candidate slabs, 3 runs (at most 112 atoms): from 36 s (1 face) to 88 s (12 faces) on 16 vCPUs, summing to 2.9 min.", "r²SCAN relaxation in a fixed cell, 5 runs (cell with vacuum): from 41 s (24 atoms, 54 k-points, 5 steps) to 3.0 min (48 atoms, 36 k-points, 7 steps) on 16 vCPUs (AMD EPYC), summing to 6.7 min.", "r²SCAN single point, 9 runs: from 21 s (8 atoms, 1,500 k-points) to 2.6 min (48 atoms, 64 k-points, cell with vacuum) on 16 vCPUs, summing to 8.6 min.", "Together these used 4.9 vCPU-hours.", "These runs were for 5 cuts of its faces together."]}}